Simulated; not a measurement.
{"formula": "Ag4SF2", "space_group": "P2_1/m", "property": "plasma frequency and Fermi velocity", "method": {"name": "r²SCAN", "program": "The DFT code and BoltzTraP2 26.3.1", "known_error": "In our tests on 28 metals, its plasma frequencies missed the measured ones by 13% in the median and were mostly too high, most of all in the magnets Fe and FeSn, at 1.7 and 2.6 times the measured."}, "notes": ["The remaining notes are on the crystal's structure and ground state.", "r²SCAN puts Cu's and Ag's filled d levels too high, so such a compound's gap is typically 0.6 to 1.1 eV too narrow, and can close."], "caution": "Some of these results are doubtful; see the notes after them.", "values": {"plasma_frequency_eV": null, "rms_fermi_velocity_1e5_m_per_s": null, "resistivity_times_mean_free_path_1e-16_ohm_m2": null}, "structure": {"cell": {"a": 6.308, "b": 5.914, "c": 7.143, "beta": 114.11}, "sites": [["Ag", "2e", 0.2026, 0.25, 0.0752], ["Ag", "2e", 0.7208, 0.25, 0.8645], ["Ag", "4f", 0.2668, 0.0058, 0.612], ["S", "2e", 0.9908, 0.25, 0.7068], ["F", "2e", 0.4215, 0.25, 0.4073], ["F", "2e", 0.5845, 0.25, 0.0901]], "relaxed_in": "r²SCAN", "starting_structure": "a calculated one from the Alexandria database"}, "ground_state": {"method": "r²SCAN", "program": "dft", "energy_above_hull_meV_per_atom": 47, "magnetic_order": "none"}, "notes_on_the_results": {"notes": ["BoltzTraP2 interpolated the bands from 639 irreducible k-points. The sums over the Fermi surface are at 300 K, without spin–orbit coupling. The plasma frequency is Drude's, unscreened. All electrons are taken to have one mean free path λ, which isn't calculated. Correlations that make electrons heavier are left out. The figures below failed a check, so they are only a guide, and aren't given as values.", "The plasma frequency is 0.33 eV along a, 0.24 along b and 0.23 normal to the ab plane, with a root mean square of 0.27. The root-mean-square velocity is 2.23 × 10⁵ m/s. On their own k-mesh, these sums have 0.010 states per eV and atom at the Fermi level.", "The resistivity times λ is 1600 × 10⁻¹⁶ Ω m² at 13° from a, 1900 along b and 2500 at 13° from the normal to the ab plane, with a harmonic mean of 1900. A product of over 999 isn't given as a value, since it is only rough, and the k-mesh's noise can make it far too low.", "With under 0.02 states per eV and atom at the Fermi level the sums are unsure, since the k-meshes may miss or misjudge such small pockets of carriers. The valence and conduction bands overlap by next to nothing, if at all, so the number of carriers depends strongly on the temperature.", "The remaining notes are on the crystal's structure and ground state.", "Started from a learned potential's guess instead, DFT relaxes the crystal into another form, with space group Cmcm and 16.56 Å³ per atom, which is 6 meV per atom lower, and which the energy above the hull doesn't count."]}, "run_times": {"this_property": ["r²SCAN single point with band energies, 5 runs (14 atoms, 192 k-points): from 12 s (bands at 92 k-points) to 28 s (bands at 320 k-points) on 16 vCPUs (AMD EPYC), summing to 1.8 min.", "BoltzTraP2, band interpolation and Boltzmann transport, 3 runs (14 atoms, 3 bands): from 2 s (92 irreducible k-points) to 3 s (639 irreducible k-points) on 4 vCPUs (AMD EPYC), summing to 7 s.", "Together these used 29 vCPU-minutes."]}}